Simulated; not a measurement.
{"series": "Core levels after adsorption of aldehydes and ketones on bare W(110)", "what_changes": "the groups on the carbonyl", "about": "These values are gathered from the members' own records, and the series may have further members that aren't given here. A pair of members is compared in the methods that have both. The methods disagree on it if two put it in opposite orders, each by more than any stated margin, and it's otherwise too close to tell if one is within that margin. Signs are counted likewise. A percentage is null where the mean size is within the margin. Agreement between methods doesn't show that they're right.", "quantities": [{"quantity": "O 1s binding energy from the Fermi level, in eV", "methods_and_checks": ["Plane-wave PAW DFT in VASP 6.6.1, as the difference of total energies with and without a core hole, corrected on a surface for the hole's periodic images. Each functional takes the same structure, which r²SCAN+rVV10 in our DFT code relaxed, mostly from a learned potential's proposal. Each element's binding energies are tied to one measured line, so the functionals' agreement on their size shows little, and it's their changes between members that test them. The runs have a frozen core, and on our test molecules r²SCAN's 2p shifts of Al, Si, P and S were on average 6 to 7% larger than all-electron PySCF's, by up to 0.6 eV, and some metals' were off by as large a share or more. A small shift whose initial- and final-state parts nearly cancel can be off by a larger one. A member with unlike atoms of an element gives the sort that its note names. Unless the quantity names an element, that atom can be of another element from one member to the next, as the one that binds comes first. Outside metals each face has its own zero, its vacuum level, so a change of binding energy between faces includes that of their potentials, and spectra wouldn't show it as it stands. Members can differ in their site and coverage, and their own records have the known errors."], "members": [{"member": "MeCHO", "note": "1s of O in MeCHO, bonded to C, and to 2 W of the surface; its sort is unchecked against measurements", "r²SCAN": 531.44, "RPBE": 531.51, "PBEsol": 531.68}, {"member": "acetone", "note": "1s of O in acetone, bonded to C, and to 3 W of the surface; its sort is unchecked against measurements", "r²SCAN": 531.82, "RPBE": 531.87, "PBEsol": 532.07}, {"member": "butanal", "note": "1s of O in butanal, bonded to C, and to 2 W of the surface; its sort is unchecked against measurements", "r²SCAN": 531.44, "RPBE": 531.5, "PBEsol": 531.67}, {"member": "benzaldehyde", "note": "1s of O in benzaldehyde, bonded to C, and to W of the surface; its sort is unchecked against measurements", "r²SCAN": 531.03, "RPBE": 531.07, "PBEsol": 531.22}], "agreement": {"margin": 0.1, "all methods": {"on_each_member's_sign": {"agree": 4, "disagree": 0}, "on_each_pair's_order": {"agree": 5, "disagree": 0, "too_close_to_tell": 1}}, "RPBE against r²SCAN": {"on_each_member's_sign": {"agree": 4, "disagree": 0}, "on_each_pair's_order": {"agree": 5, "disagree": 0, "too_close_to_tell": 1}, "mean_difference": 0.055, "mean_absolute_difference_as_percent_of_the_mean_size": 0.0, "mean_absolute_difference_in_changes_between_members_as_percent_of_their_mean_size": 4.2}, "PBEsol against r²SCAN": {"on_each_member's_sign": {"agree": 4, "disagree": 0}, "on_each_pair's_order": {"agree": 5, "disagree": 0, "too_close_to_tell": 1}, "mean_difference": 0.227, "mean_absolute_difference_as_percent_of_the_mean_size": 0.0, "mean_absolute_difference_in_changes_between_members_as_percent_of_their_mean_size": 8.0}}}, {"quantity": "shift of the named atom's line from the free molecule's, in eV", "methods_and_checks": ["Plane-wave PAW DFT in VASP 6.6.1, as the difference of total energies with and without a core hole, corrected on a surface for the hole's periodic images. Each functional takes the same structure, which r²SCAN+rVV10 in our DFT code relaxed, mostly from a learned potential's proposal. Each element's binding energies are tied to one measured line, so the functionals' agreement on their size shows little, and it's their changes between members that test them. The runs have a frozen core, and on our test molecules r²SCAN's 2p shifts of Al, Si, P and S were on average 6 to 7% larger than all-electron PySCF's, by up to 0.6 eV, and some metals' were off by as large a share or more. A small shift whose initial- and final-state parts nearly cancel can be off by a larger one. A member with unlike atoms of an element gives the sort that its note names. Unless the quantity names an element, that atom can be of another element from one member to the next, as the one that binds comes first. Outside metals each face has its own zero, its vacuum level, so a change of binding energy between faces includes that of their potentials, and spectra wouldn't show it as it stands. Members can differ in their site and coverage, and their own records have the known errors."], "members": [{"member": "MeCHO", "note": "1s of O in MeCHO, bonded to C, and to 2 W of the surface; counted from free MeCHO's O bonded to C; its sort is unchecked against measurements", "r²SCAN": -2.09, "RPBE": -2.24, "PBEsol": -1.96}, {"member": "acetone", "note": "1s of O in acetone, bonded to C, and to 3 W of the surface; counted from free acetone's O bonded to C; its sort is unchecked against measurements", "r²SCAN": -1.05, "RPBE": -1.19, "PBEsol": -0.89}, {"member": "butanal", "note": "1s of O in butanal, bonded to C, and to 2 W of the surface; counted from free butanal's O bonded to C; its sort is unchecked against measurements", "r²SCAN": -1.84, "RPBE": -1.97, "PBEsol": -1.7}, {"member": "benzaldehyde", "note": "1s of O in benzaldehyde, bonded to C, and to W of the surface; counted from free benzaldehyde's O bonded to C; its sort is unchecked against measurements", "r²SCAN": -1.45, "RPBE": -1.56, "PBEsol": -1.36}], "agreement": {"margin": 0.1, "all methods": {"on_each_member's_sign": {"agree": 4, "disagree": 0}, "on_each_pair's_order": {"agree": 6, "disagree": 0}}, "RPBE against r²SCAN": {"on_each_member's_sign": {"agree": 4, "disagree": 0}, "on_each_pair's_order": {"agree": 6, "disagree": 0}, "mean_difference": -0.133, "mean_absolute_difference_as_percent_of_the_mean_size": 8.2, "mean_absolute_difference_in_changes_between_members_as_percent_of_their_mean_size": 3.7}, "PBEsol against r²SCAN": {"on_each_member's_sign": {"agree": 4, "disagree": 0}, "on_each_pair's_order": {"agree": 6, "disagree": 0}, "mean_difference": 0.13, "mean_absolute_difference_as_percent_of_the_mean_size": 8.1, "mean_absolute_difference_in_changes_between_members_as_percent_of_their_mean_size": 6.3}}}, {"quantity": "C 1s binding energy from the Fermi level, in eV", "methods_and_checks": ["Plane-wave PAW DFT in VASP 6.6.1, as the difference of total energies with and without a core hole, corrected on a surface for the hole's periodic images. Each functional takes the same structure, which r²SCAN+rVV10 in our DFT code relaxed, mostly from a learned potential's proposal. Each element's binding energies are tied to one measured line, so the functionals' agreement on their size shows little, and it's their changes between members that test them. The runs have a frozen core, and on our test molecules r²SCAN's 2p shifts of Al, Si, P and S were on average 6 to 7% larger than all-electron PySCF's, by up to 0.6 eV, and some metals' were off by as large a share or more. A small shift whose initial- and final-state parts nearly cancel can be off by a larger one. A member with unlike atoms of an element gives the sort that its note names. Unless the quantity names an element, that atom can be of another element from one member to the next, as the one that binds comes first. Outside metals each face has its own zero, its vacuum level, so a change of binding energy between faces includes that of their potentials, and spectra wouldn't show it as it stands. Members can differ in their site and coverage, and their own records have the known errors."], "members": [{"member": "MeCHO", "note": "1s of C in MeCHO, bonded to H, O and C, and to 2 W of the surface; its sort is unchecked against measurements", "r²SCAN": 285.69, "RPBE": 285.72, "PBEsol": 285.85}, {"member": "acetone", "note": "1s of C in acetone, bonded to O and 2 C, and to W of the surface; its sort is unchecked against measurements", "r²SCAN": 285.09, "RPBE": 285.12, "PBEsol": 285.27}, {"member": "butanal", "note": "1s of C in butanal, bonded to H, O and C, and to 2 W of the surface; its sort is unchecked against measurements", "r²SCAN": 285.74, "RPBE": 285.77, "PBEsol": 285.88}, {"member": "benzaldehyde", "note": "1s of C in benzaldehyde, bonded to H, O and C, and to 2 W of the surface; its sort is unchecked against measurements", "r²SCAN": 285.83, "RPBE": 285.81, "PBEsol": 285.93}], "agreement": {"margin": 0.1, "all methods": {"on_each_member's_sign": {"agree": 4, "disagree": 0}, "on_each_pair's_order": {"agree": 3, "disagree": 0, "too_close_to_tell": 3}}, "RPBE against r²SCAN": {"on_each_member's_sign": {"agree": 4, "disagree": 0}, "on_each_pair's_order": {"agree": 3, "disagree": 0, "too_close_to_tell": 3}, "mean_difference": 0.0175, "mean_absolute_difference_as_percent_of_the_mean_size": 0.0, "mean_absolute_difference_in_changes_between_members_as_percent_of_their_mean_size": 6.6}, "PBEsol against r²SCAN": {"on_each_member's_sign": {"agree": 4, "disagree": 0}, "on_each_pair's_order": {"agree": 3, "disagree": 0, "too_close_to_tell": 3}, "mean_difference": 0.145, "mean_absolute_difference_as_percent_of_the_mean_size": 0.1, "mean_absolute_difference_in_changes_between_members_as_percent_of_their_mean_size": 11.5}}}, {"quantity": "shift from the substrate's own line, of a surface atom that the species has changed, in eV", "methods_and_checks": ["Plane-wave PAW DFT in VASP 6.6.1, as the difference of total energies with and without a core hole, corrected on a surface for the hole's periodic images. Each functional takes the same structure, which r²SCAN+rVV10 in our DFT code relaxed, mostly from a learned potential's proposal. Each element's binding energies are tied to one measured line, so the functionals' agreement on their size shows little, and it's their changes between members that test them. The runs have a frozen core, and on our test molecules r²SCAN's 2p shifts of Al, Si, P and S were on average 6 to 7% larger than all-electron PySCF's, by up to 0.6 eV, and some metals' were off by as large a share or more. A small shift whose initial- and final-state parts nearly cancel can be off by a larger one. A member with unlike atoms of an element gives the sort that its note names. Unless the quantity names an element, that atom can be of another element from one member to the next, as the one that binds comes first. Outside metals each face has its own zero, its vacuum level, so a change of binding energy between faces includes that of their potentials, and spectra wouldn't show it as it stands. Members can differ in their site and coverage, and their own records have the known errors."], "members": [{"member": "MeCHO", "note": "4f7/2 of surface W bonded to 10 W, and to O of the species; its sort is unchecked against measurements", "r²SCAN": -0.02, "RPBE": -0.01, "PBEsol": 0.0}, {"member": "acetone", "note": "4f7/2 of surface W bonded to 10 W, and to O of the species; its sort is unchecked against measurements", "r²SCAN": -0.06, "RPBE": -0.05, "PBEsol": -0.04}, {"member": "butanal", "note": "4f7/2 of surface W bonded to 10 W, and to O of the species; its sort is unchecked against measurements", "r²SCAN": -0.01, "RPBE": -0.01, "PBEsol": 0.01}, {"member": "benzaldehyde", "note": "4f7/2 of surface W bonded to 10 W, and to O of the species; its sort is unchecked against measurements", "r²SCAN": 0.31, "RPBE": 0.28, "PBEsol": 0.28}], "agreement": {"margin": 0.1, "all methods": {"on_each_member's_sign": {"agree": 1, "disagree": 0, "too_close_to_tell": 3}, "on_each_pair's_order": {"agree": 3, "disagree": 0, "too_close_to_tell": 3}}, "RPBE against r²SCAN": {"on_each_member's_sign": {"agree": 1, "disagree": 0, "too_close_to_tell": 3}, "on_each_pair's_order": {"agree": 3, "disagree": 0, "too_close_to_tell": 3}, "mean_difference": -0.0025, "mean_absolute_difference_as_percent_of_the_mean_size": null, "mean_absolute_difference_in_changes_between_members_as_percent_of_their_mean_size": 11.6}, "PBEsol against r²SCAN": {"on_each_member's_sign": {"agree": 1, "disagree": 0, "too_close_to_tell": 3}, "on_each_pair's_order": {"agree": 3, "disagree": 0, "too_close_to_tell": 3}, "mean_difference": 0.0075, "mean_absolute_difference_as_percent_of_the_mean_size": null, "mean_absolute_difference_in_changes_between_members_as_percent_of_their_mean_size": 13.4}}}]}